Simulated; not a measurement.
{"formula": "Ta2Nb3O12", "space_group": "Pbcn", "property": "relaxed structure and formation energy", "method": {"name": "r²SCAN", "program": "dft", "known_error": "On oxides and halides in our tests, it missed measured formation enthalpies by 0.07 eV per atom and volumes by 1% on average. Its competing phases and elements may have used any of our builds. Put on one zero, their energies agreed within 0.13 meV per atom in nine of ten, but about one magnetic run in fifty ended in another state."}, "notes": ["A learned potential took the relaxation's first steps, and DFT finished it. No distortion of lower symmetry was looked for, except any that an order of spins or orbitals brings, so the crystal may be unstable against one.", "The values with spin–orbit coupling rest on a further run, with no atom moved and the spins started along c. All the others leave it out.", "The hull is built from a list of measured and predicted phases of these elements, in the same method. Most of those were relaxed by a learned potential and then loosely by DFT, which in a few left the potential's cell as it was.", "In our tests the cohesive energies of 22 transition metals missed by 0.4 eV per atom on average, and a compound carries its elements' errors in proportion.", "The states at the Fermi level are averaged over about 0.1 eV.", "A label such as Nb1 counts that element's sites, in the structure's order.", "The formation energy is relative to bcc Ta, bcc Nb and O₂ molecules.", "Without a U, r²SCAN can turn an insulating oxide or halide with moments into a metal.", "r²SCAN can give a metal moments that are too large, or that the real one lacks, and can choose the wrong order."], "caution": "Some of these results are doubtful; see the notes after them.", "values": {"formation_energy_eV_per_atom": -2.861, "energy_above_hull_meV_per_atom": 98, "cohesive_energy_eV_per_atom": 6.94, "band_gap_eV": 0.0, "states_at_fermi_level_per_eV_per_atom": 0.32, "unenhanced_sommerfeld_coefficient_mJ_per_K2_per_mol_of_atoms": 0.74, "density_g_per_cm3": 4.46, "volume_Å3_per_atom": 18.22, "magnetic_order": "ferromagnetic", "kind_of_order_is_decided_in_this_method": false, "net_moment_μB_per_formula_unit": 0.76, "formation_energy_with_spin_orbit_eV_per_atom": -2.86, "band_gap_with_spin_orbit_eV": 0.0, "states_at_fermi_level_with_spin_orbit_per_eV_per_atom": 0.33, "dimensions_of_bonding": 3, "is_polar": false, "nearest_neighbours_Å": {"Nb–O": 1.84, "Ta–O": 1.95}, "neighbours": {"Ta": "6 O at 1.95 to 2.02 Å [TaO₆ octahedron, angles 88 to 94°]", "Nb1 and Nb2": "4 O at 1.84 to 1.87 Å [NbO₄ tetrahedron]", "O1, O2, O3, O4, O5 and O6": "1 Nb at 1.84 to 1.87 Å and 1 Ta at 1.95 to 2.02 Å (Nb–O–Ta 149 to 170°)"}, "shortest_distances_of_other_pairs_Å": {"Ta–Nb": 3.7}, "lowest_mixture_of_other_formulas": [{"formula": "Ta9NbO25", "space_group": "I-4", "share_of_atoms": 0.458, "formation_energy_eV_per_atom": -3.072, "structure_is_by_analogy": true}, {"formula": "Nb12O29", "space_group": "C2/m", "share_of_atoms": 0.429, "formation_energy_eV_per_atom": -2.881, "structure_is_from": "the Materials Project"}, {"formula": "NbO2", "space_group": "I4_1/a", "share_of_atoms": 0.114, "formation_energy_eV_per_atom": -2.793, "structure_is_from": "the Materials Project"}], "energy_above_that_mixture_meV_per_atom": 98}, "structure": {"cell": {"a": 13.41, "b": 9.568, "c": 9.656}, "sites": [["Ta", "8d", 0.1184, 0.2492, 0.0316], ["Nb", "4c", 0, 0.9738, 0.25], ["Nb", "8d", 0.1431, 0.3906, 0.3866], ["O", "8d", 0.0233, 0.313, 0.4374], ["O", "8d", 0.0693, 0.138, 0.8735], ["O", "8d", 0.0888, 0.0872, 0.1558], ["O", "8d", 0.1377, 0.4183, 0.918], ["O", "8d", 0.1604, 0.3547, 0.1996], ["O", "8d", 0.2459, 0.3136, 0.492]], "relaxed_in": "r²SCAN", "before_relaxation": {"source": "a calculated one from the Alexandria database", "space_group": "Pbcn", "cell": {"a": 13.613, "b": 9.689, "c": 9.757}, "sites": [["Ta", "8d", 0.1179, 0.2493, 0.0302], ["Nb", "4c", 0, 0.9729, 0.25], ["Nb", "8d", 0.1426, 0.3888, 0.3891], ["O", "8d", 0.0235, 0.3122, 0.4436], ["O", "8d", 0.0718, 0.1398, 0.8705], ["O", "8d", 0.0864, 0.0866, 0.1514], ["O", "8d", 0.1385, 0.4196, 0.9203], ["O", "8d", 0.1566, 0.3513, 0.2011], ["O", "8d", 0.2467, 0.3116, 0.4927]]}}, "notes_on_the_results": {"notes": ["Through its 6 O, Ta shares corners with 6 Nb. Through its 4 O, each Nb shares corners with 4 Ta.", "No other structure of this formula was found to lie lower.", "The magnetic order is undecided, since the lowest states are too close to rank with confidence.", "Its Fermi level lies about 0.4 eV above a gap of about 3.7 eV, with 4 electrons between them for every 68 atoms."]}, "run_times": {"relaxation_and_ground_state": ["The learned potential PET-MAD, first guess at the structure, which DFT may not use (68 atoms): 31 s on 4 vCPUs (AMD EPYC).", "r²SCAN single point, 16 runs: from 13 s (68 atoms, 3×3×3 k-mesh, light settings) to 2.5 min (68 atoms, 3×3×3 k-mesh, spin-polarised, light settings) on 16 vCPUs (Intel Xeon), summing to 17 min.", "r²SCAN relaxation (68 atoms, 36 k-points, spin-polarised, 6 steps): 3.2 min on 16 vCPUs (Intel Xeon).", "r²SCAN single point with band energies, 3 runs (68 atoms, 72 k-points, spin-polarised): from 1.7 min (bands at 16 k-points) to 3.3 min (bands at 72 k-points) on 16 vCPUs (Intel Xeon), summing to 7.2 min.", "r²SCAN single point with density of states (68 atoms, 3×3×3 k-mesh, 6×6×6 k-mesh for the density of states, spin-polarised): 3.2 min on 16 vCPUs (Intel Xeon).", "r²SCAN+SOC single point with density of states (68 atoms, 3×3×3 k-mesh, 6×6×6 k-mesh for the density of states): 14 min on 16 vCPUs (Intel Xeon).", "Together these used 12 vCPU-hours."]}}